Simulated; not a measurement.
{"formula": "Sn3(P2O7)2", "space_group": "P-1", "property": "band gap", "method": {"name": "HSE06, without phonons or spin–orbit coupling, but for the values that name the coupling", "program": "dft", "known_error": "In our tests on crystals other than halides to which it gave 4 to 6 eV, HSE06 missed 14 measured band gaps by 0.4 eV on average, nearly always too narrow, and 28 edges of absorption by as much, either way."}, "notes": ["HSE06's band edges were sought on its k-mesh, at points where the ground state's bands lie at or near their edges, and where its own levels pointed to a narrower gap. So a place that symmetry doesn't fix is usually taken from those bands, and is only rough.", "The change that spin–orbit coupling makes to the gap is from HSE06 made self-consistent with it.", "Coordinates of k are in the reciprocal axes of the conventional cell."], "caution": "The crystal's structure or ground state is in some doubt; see the notes after the results.", "structure": {"cell": {"a": 5.483, "b": 6.984, "c": 9.006, "alpha": 90.8, "beta": 83.35, "gamma": 68.28}, "sites": [["Sn", "1a", 0, 0, 0], ["Sn", "2i", 0.1545, 0.6077, 0.3292], ["P", "2i", 0.2354, 0.6446, 0.7178], ["P", "2i", 0.3462, 0.3079, 0.9602], ["O", "2i", -0.0742, 0.4198, 0.386], ["O", "2i", 0.0681, 0.852, 0.7987], ["O", "2i", 0.1938, 0.1801, 0.9073], ["O", "2i", 0.3218, 0.4731, 0.8357], ["O", "2i", 0.2343, 0.4181, 0.1101], ["O", "2i", 0.3558, 0.8135, 0.0604], ["O", "2i", 0.4908, 0.6437, 0.6332]], "relaxed_in": "r²SCAN+rVV10", "starting_structure": "a calculated one from the Materials Project"}, "values": {"band_gap_eV": 4.56, "gap_type": "indirect", "valence_top_at": "zone-boundary point k = (0.5, 0, 0)", "conduction_bottom_at": "near k = (0.01, 0.25, −0.38)", "least_direct_gap_eV": 4.75, "least_direct_gap_at": "Γ", "band_gap_with_spin_orbit_eV": 4.56, "least_direct_gap_with_spin_orbit_eV": 4.75}, "ground_state": {"method": "r²SCAN+rVV10", "program": "dft", "energy_above_hull_meV_per_atom": 47, "band_gap_eV": 3.78, "band_gap_with_spin_orbit_eV": 3.79, "magnetic_order": "none"}, "notes_on_the_results": {"notes": ["The remaining notes are on the crystal's structure and ground state.", "The crystal's relaxation moved far from the starting structure.", "The crystal's strongest bonds, judged by their lengths, formed layers before its relaxation, and now form a three-dimensional network.", "Another structure of this formula, one from the Materials Project in space group P2_1/c, lies 15 meV per atom below the crystal."]}, "run_times": {"this_property": ["HSE06 single point with band energies, 2 runs (21 atoms): 8 s (12 k-points, bands at 2 k-points) and 32 s (18 k-points, bands at 7 k-points) on 16 vCPUs.", "HSE06+SOC single point with band energies (21 atoms, 12 k-points, bands at 2 k-points): 1.7 min on 16 vCPUs (Intel Xeon).", "Together these used 38 vCPU-minutes."]}}